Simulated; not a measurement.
{"material": "amorphous SiO₂/largely crystalline HfO₂ with an oxide layer of 75% Sc and 25% Nb", "family": "dipole layers between amorphous silica and largely crystalline hafnia", "design": {"dopant": "Sc", "codopant": "Nb", "share": 25}, "added_cations_1e14_per_cm2": {"Nb": 1.81, "Sc": 5.44}, "method": "Learned potentials made this structure. NEP89 quenched the two films, and PET-MAD relaxed them, and then, with every mass set to 25 u, melted the middle of the stack at 5000 K, held it at 3200 K for 4.5 ps, cooled it to 1400 K in 9 ps and then to 100 K, and relaxed it. r²SCAN at 500 eV (PAW, Γ point, dipole correction) then relaxed it for up to 12 steps, towards 0.12 eV/Å. Atoms tagged 0 stayed where the potentials put them, and those tagged 2 moved as one body. The undoped stacks' and crystalline oxides' values were calculated beforehand in the DFT code, with the same PAW files. A threshold shift is the vacuum step of a blank, which is the same stack with a layer of HfO₂, less this stack's.", "check_against_measurements": "This method missed its check: for six elements, differences between mean shifts were 0.32 V off, where 0.25 was allowed and predicting no change gives 0.44. That supports a large change's direction, and not its size. The other quantities are unchecked. No measured shift was compared for Nb. Measured with Sc alone, in other stacks: −0.05 V for a whole film of its oxide, with fixed charge taken out (Adachi et al., ECS Transactions 11(4), 157, 2007).", "limits": "There is no silicon channel, gate metal or fixed charge, and the layer was put at the interface by hand. The potentials have no explicit long-range electrostatics. PET-MAD's energies favour large dipoles more than r²SCAN's do, so it probably exaggerates differences between layers. The slab's free faces can set its gap. The melt's height is fixed by an assumed volume for each oxide, which the added thickness mostly repeats.", "note": "This is one small glass. Its step scatters from glass to glass by 0.6 to 1.2 V, depending on the layer, so only the mean of many is a prediction. A state's shares are as the DFT code divides it among the atoms, and another division would give other shares.", "zero_of_the_shifts": "The blank only adds HfO₂ to HfO₂, which should shift nothing, yet its vacuum step lies 0.26 ± 0.05 V from that of the stack with no layer, for an unknown cause. So the zero of these shifts is unsure by about that much, and those from the blank were mostly more negative than the measured ones. This layer's mean shift is negative from the blank and positive from the stack with no layer, so the calculation doesn't show which way it moves a threshold.", "threshold_shift_of_all_cells_V": {"mean": -0.209, "standard_error": 0.058, "cells": 128, "mean_from_the_stack_with_no_layer": 0.055}, "r2SCAN": {"vacuum_step_hafnia_less_silica_eV": -1.5, "slab_gap_eV": 3.342, "highest_filled_state_shares": {"O": 0.95, "Si": 0.0, "Hf": 0.05, "Sc": 0.0, "Nb": 0.0}, "lowest_empty_state_shares": {"O": 0.32, "Si": 0.0, "Hf": 0.09, "Sc": 0.07, "Nb": 0.52}, "threshold_shift_V": 0.549, "largest_force_left_eV_per_angstrom": 0.104, "dopants": {"Nb": {"effective_coordination_number": 4.64, "oxygen_bond_angstrom": 1.92, "share_of_its_oxygens_on_Si": 0.1, "share_of_its_oxygens_on_Hf": 0.6}, "Sc": {"effective_coordination_number": 4.29, "oxygen_bond_angstrom": 2.026, "share_of_its_oxygens_on_Si": 0.27, "share_of_its_oxygens_on_Hf": 0.59}}, "Si_O_Si_bridges": 42, "oxygens_on_one_Si": 12, "O_O_bonds": 0}, "structure_from_the_learned_potentials": {"cell_angstrom": [10.5, 10.5, 29.0], "elements": "O O O O Si O O Si O O O Si O O Si O O Si O O O O O O O O O O Si O Si O Si O O Si O Si O O O O Si O Si O O Si O O Si Si Si O O Si O O O O O Si Si O Si Si O Si Si Si O O O O O O O O O O Hf Hf Hf Hf Hf O Hf O O Hf Hf O O O O O O O O Hf O O O Hf Hf O Hf O O Hf Hf O Hf O O Hf O O O O O O Hf O O Hf Hf Hf O O Hf Hf Hf O Hf O O O O O O O O O Sc O O O O O O Sc O Sc O Sc O O O Nb O O Sc Nb O Sc", "tags": "0100001010110000100011001011011001110111011010101010100011111110001101102121212122212111221212222211221212211112222121111221121121112222111112211111111111111111111111", "positions_angstrom": [[1.927, 1.31, 7.641], [7.83, 8.819, 13.79], [3.949, 4.829, 5.87], [0.362, 1.265, 5.52], [1.901, 1.433, 6.008], [4.692, 8.739, 5.386], [4.882, 3.894, 12.96], [2.369, 4.428, 6.0], [0.752, 0.236, 11.828], [0.579, 6.617, 7.444], [1.032, 7.629, 14.363], [5.207, 7.945, 14.88], [9.398, 4.539, 7.221], [5.057, 4.369, 8.071], [8.849, 8.543, 6.066], [2.846, 0.21, 5.494], [2.629, 9.828, 14.137], [0.757, 1.27, 8.758], [10.086, 7.746, 5.345], [2.122, 8.178, 5.865], [10.023, 8.725, 10.204], [10.04, 5.936, 11.9], [7.41, 8.107, 5.433], [7.438, 3.297, 8.446], [5.516, 3.14, 10.351], [5.612, 6.641, 6.68], [4.914, 7.926, 9.546], [2.313, 5.242, 13.385], [5.364, 5.053, 6.64], [2.464, 4.028, 16.125], [5.407, 2.802, 11.932], [6.166, 9.104, 7.504], [8.04, 3.655, 6.969], [1.35, 2.848, 12.57], [0.096, 5.006, 9.544], [8.827, 8.189, 9.27], [9.86, 1.13, 7.953], [0.862, 9.494, 10.724], [7.763, 1.399, 10.222], [0.654, 2.244, 10.048], [2.357, 2.89, 5.447], [7.656, 9.23, 9.66], [6.684, 8.874, 12.672], [6.804, 4.389, 6.159], [0.499, 1.838, 11.649], [1.598, 4.3, 7.456], [4.237, 6.415, 11.594], [5.981, 8.136, 6.196], [6.677, 10.23, 11.832], [1.528, 5.65, 5.245], [6.901, 0.023, 10.243], [9.491, 1.085, 6.366], [6.155, 4.11, 9.232], [8.904, 10.156, 5.914], [3.611, 9.394, 7.692], [0.962, 7.053, 5.927], [6.955, 2.553, 12.424], [1.713, 8.326, 11.426], [8.604, 6.636, 9.738], [1.257, 10.325, 9.395], [6.215, 5.593, 9.955], [8.164, 2.547, 11.336], [5.46, 6.863, 10.649], [8.875, 8.168, 7.64], [4.966, 9.235, 8.583], [0.256, 5.11, 7.959], [6.522, 7.592, 11.704], [9.364, 5.425, 10.544], [3.306, 9.262, 6.092], [2.301, 8.481, 14.915], [5.449, 0.024, 9.485], [8.444, 2.309, 6.146], [2.509, 6.611, 23.693], [2.481, 0.461, 19.966], [2.505, 1.362, 23.696], [4.292, 0.27, 17.838], [6.007, 9.051, 23.751], [9.55, 5.394, 20.117], [4.254, 1.401, 21.741], [3.934, 8.351, 18.72], [9.508, 5.24, 22.221], [4.258, 2.654, 23.325], [0.758, 7.903, 23.323], [8.1, 9.044, 15.766], [7.756, 7.904, 23.323], [9.18, 7.608, 19.008], [0.534, 6.745, 19.589], [1.405, 0.774, 17.6], [7.756, 1.404, 21.74], [0.758, 2.653, 23.324], [0.645, 1.532, 19.497], [2.508, 9.052, 23.755], [0.914, 5.973, 17.715], [0.759, 4.125, 21.935], [0.753, 1.403, 21.739], [2.508, 3.803, 23.753], [9.506, 6.608, 23.693], [7.755, 6.654, 21.738], [4.294, 5.454, 18.105], [4.039, 0.666, 13.754], [6.006, 6.61, 23.693], [9.508, 3.799, 23.746], [7.354, 5.274, 17.851], [2.51, 10.49, 22.226], [2.478, 9.652, 18.168], [6.007, 1.361, 23.696], [6.007, 5.24, 22.222], [5.781, 10.478, 20.002], [6.284, 7.71, 19.33], [7.793, 6.298, 19.573], [4.427, 1.439, 19.639], [7.757, 9.377, 21.935], [6.007, 10.49, 22.226], [9.508, 9.048, 23.746], [6.008, 3.802, 23.75], [10.251, 1.027, 16.37], [4.255, 6.651, 21.736], [6.84, 2.266, 17.481], [5.42, 1.353, 15.072], [1.362, 3.332, 19.229], [5.982, 5.33, 20.093], [4.257, 4.125, 21.936], [4.257, 7.902, 23.323], [5.889, 8.642, 16.166], [8.282, 0.753, 15.487], [7.758, 2.654, 23.324], [5.785, 9.394, 18.33], [5.818, 3.961, 18.359], [4.257, 9.375, 21.936], [2.468, 5.833, 19.932], [2.4, 4.542, 18.112], [4.439, 6.695, 19.658], [9.509, 10.49, 22.223], [0.761, 9.376, 21.937], [2.508, 5.24, 22.223], [7.757, 4.126, 21.934], [5.802, 2.769, 19.882], [2.115, 8.67, 16.485], [7.657, 9.633, 17.708], [3.884, 2.921, 18.163], [9.953, 9.471, 16.476], [9.508, 1.358, 23.696], [0.756, 6.651, 21.739], [0.197, 4.972, 14.904], [0.067, 6.601, 15.914], [0.999, 8.64, 19.088], [8.586, 7.042, 15.91], [4.484, 1.47, 12.061], [3.639, 7.483, 14.797], [5.296, 9.059, 13.636], [8.421, 4.082, 10.782], [9.484, 9.493, 18.612], [0.298, 2.328, 15.041], [4.252, 5.632, 13.347], [8.016, 3.745, 15.197], [7.19, 5.427, 15.805], [5.571, 3.947, 16.111], [2.971, 2.114, 14.535], [9.738, 0.141, 20.133], [7.073, 2.243, 15.698], [9.471, 2.076, 12.114], [9.651, 1.7, 18.051], [4.026, 2.666, 16.139], [1.443, 3.66, 14.354], [5.902, 6.518, 14.562], [1.201, 6.725, 12.462]]}, "structure_after_r2SCAN": {"cell_angstrom": [10.5, 10.5, 29.0], "elements": "O O O O Si O O Si O O O Si O O Si O O Si O O O O O O O O O O Si O Si O Si O O Si O Si O O O O Si O Si O O Si O O Si Si Si O O Si O O O O O Si Si O Si Si O Si Si Si O O O O O O O O O O Hf Hf Hf Hf Hf O Hf O O Hf Hf O O O O O O O O Hf O O O Hf Hf O Hf O O Hf Hf O Hf O O Hf O O O O O O Hf O O Hf Hf Hf O O Hf Hf Hf O Hf O O O O O O O O O Sc O O O O O O Sc O Sc O Sc O O O Nb O O Sc Nb O Sc", "tags": "0100001010110000100011001011011001110111011010101010100011111110001101102121212122212111221212222211221212211112222121111221121121112222111112211111111111111111111111", "positions_angstrom": [[1.927, 1.31, 7.641], [7.759, 8.665, 13.747], [3.949, 4.829, 5.87], [0.362, 1.265, 5.52], [1.901, 1.433, 6.008], [4.692, 8.739, 5.386], [4.786, 3.744, 12.941], [2.369, 4.428, 6.0], [0.741, 0.192, 11.823], [0.579, 6.617, 7.444], [0.97, 7.517, 14.203], [5.145, 7.778, 14.782], [9.398, 4.539, 7.221], [5.057, 4.369, 8.071], [8.849, 8.543, 6.066], [2.846, 0.21, 5.494], [2.599, 9.717, 14.345], [0.757, 1.27, 8.758], [10.086, 7.746, 5.345], [2.122, 8.178, 5.865], [10.034, 8.669, 10.197], [10.006, 5.911, 11.886], [7.41, 8.107, 5.433], [7.438, 3.297, 8.446], [5.486, 3.096, 10.32], [5.612, 6.641, 6.68], [4.891, 7.895, 9.508], [2.247, 5.16, 13.318], [5.364, 5.053, 6.64], [2.431, 3.956, 16.001], [5.344, 2.692, 11.884], [6.166, 9.104, 7.504], [8.04, 3.655, 6.969], [1.24, 2.829, 12.538], [0.092, 4.996, 9.544], [8.825, 8.155, 9.266], [9.86, 1.13, 7.953], [0.865, 9.465, 10.701], [7.726, 1.368, 10.195], [0.608, 2.223, 10.051], [2.357, 2.89, 5.447], [7.66, 9.199, 9.661], [6.628, 8.786, 12.629], [6.804, 4.389, 6.159], [0.433, 1.784, 11.634], [1.598, 4.3, 7.456], [4.166, 6.344, 11.529], [5.981, 8.136, 6.196], [6.686, 10.169, 11.836], [1.528, 5.65, 5.245], [6.896, -0.02, 10.247], [9.491, 1.085, 6.366], [6.143, 4.08, 9.226], [8.904, 10.156, 5.914], [3.611, 9.394, 7.692], [0.962, 7.053, 5.927], [6.898, 2.493, 12.388], [1.763, 8.318, 11.375], [8.586, 6.6, 9.714], [1.237, 10.316, 9.381], [6.203, 5.552, 9.953], [8.122, 2.503, 11.319], [5.403, 6.813, 10.608], [8.875, 8.168, 7.64], [4.966, 9.235, 8.583], [0.256, 5.11, 7.959], [6.472, 7.526, 11.647], [9.339, 5.391, 10.532], [3.306, 9.262, 6.092], [2.222, 8.277, 14.886], [5.439, -0.002, 9.503], [8.444, 2.309, 6.146], [2.351, 6.361, 23.598], [2.336, 0.16, 19.88], [2.347, 1.112, 23.601], [4.136, -0.03, 17.765], [5.849, 8.801, 23.656], [9.396, 5.137, 20.027], [4.096, 1.152, 21.646], [3.818, 8.059, 18.595], [9.35, 4.99, 22.126], [4.1, 2.405, 23.23], [0.6, 7.654, 23.228], [7.997, 8.852, 15.721], [7.598, 7.654, 23.228], [9.06, 7.366, 18.931], [0.392, 6.47, 19.51], [1.232, 0.435, 17.541], [7.598, 1.154, 21.646], [0.6, 2.404, 23.229], [0.524, 1.277, 19.415], [2.35, 8.802, 23.66], [0.783, 5.693, 17.659], [0.601, 3.875, 21.84], [0.595, 1.153, 21.644], [2.35, 3.553, 23.658], [9.348, 6.358, 23.598], [7.597, 6.404, 21.643], [4.179, 5.194, 18.027], [3.947, 0.537, 13.668], [5.848, 6.361, 23.598], [9.35, 3.55, 23.651], [7.251, 5.062, 17.758], [2.352, 10.24, 22.131], [2.344, 9.341, 18.08], [5.849, 1.112, 23.601], [5.849, 4.99, 22.127], [5.611, 10.253, 19.917], [6.15, 7.476, 19.282], [7.66, 6.068, 19.48], [4.248, 1.196, 19.511], [7.599, 9.127, 21.84], [5.849, 10.241, 22.13], [9.35, 8.798, 23.652], [5.85, 3.552, 23.655], [10.146, 0.849, 16.286], [4.097, 6.402, 21.641], [6.764, 2.057, 17.373], [5.336, 1.209, 14.95], [1.388, 3.021, 19.163], [5.855, 5.075, 19.997], [4.099, 3.875, 21.841], [4.099, 7.652, 23.228], [5.797, 8.442, 16.096], [8.202, 0.566, 15.416], [7.6, 2.405, 23.229], [5.661, 9.15, 18.267], [5.717, 3.719, 18.259], [4.099, 9.125, 21.842], [2.338, 5.566, 19.848], [2.297, 4.319, 18.027], [4.316, 6.434, 19.573], [9.351, 10.24, 22.128], [0.603, 9.126, 21.842], [2.35, 4.99, 22.128], [7.599, 3.877, 21.839], [5.617, 2.527, 19.779], [1.877, 8.198, 16.455], [7.545, 9.411, 17.663], [3.813, 2.659, 17.949], [9.853, 9.254, 16.399], [9.35, 1.108, 23.601], [0.598, 6.401, 21.644], [0.119, 4.921, 14.878], [0.051, 6.592, 15.894], [0.884, 8.356, 19.028], [8.533, 6.877, 15.859], [4.456, 1.336, 11.976], [3.577, 7.319, 14.72], [5.219, 8.923, 13.564], [8.415, 4.037, 10.788], [9.387, 9.246, 18.517], [0.279, 2.225, 15.073], [4.183, 5.504, 13.268], [8.005, 3.554, 15.141], [7.172, 5.252, 15.71], [5.564, 3.808, 15.99], [2.89, 1.993, 14.382], [9.602, -0.102, 20.033], [7.009, 2.076, 15.591], [9.398, 1.962, 12.102], [9.564, 1.541, 17.96], [3.971, 2.614, 15.928], [1.323, 3.616, 14.322], [5.848, 6.359, 14.452], [1.228, 6.652, 12.322]]}, "run_times": ["melt and quench of 2 cells with the learned potential PET-MAD, 64 runs (166 atoms): 2,977 to 4,756 s each on 4 vCPUs (AMD EPYC, Intel Xeon).", "r²SCAN relaxation, 128 runs (166 atoms): 106 to 1,069 s each on 16 vCPUs (AMD EPYC, Intel Xeon).", "HSE06 single point, 4 runs (166 atoms): 467 to 502 s each on 16 vCPUs (AMD EPYC)."]}